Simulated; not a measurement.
{"formula": "Al2BiAs", "space_group": "I-42d", "property": "infrared spectrum", "method": {"name": "r²SCAN+rVV10, from the harmonic vibrations at Γ and the Born charges, with the response to a field in r²SCAN", "program": "dft", "known_error": "In our tests of r²SCAN on 200 measured infrared and Raman lines of 41 crystals, half of the frequencies were within 1.6% and nine in ten within 7%, soft ones worst, but no intensity was compared with a measurement."}, "notes": ["By symmetry, the optical modes are A1 + 3B1, seen in Raman spectra alone; 3B2 + 6E, seen in both Raman and infrared spectra; and 2A2, seen in neither.", "Only a few kinds of bond are examined in naming a mode's motion, so it may also stretch others.", "The lines are at their harmonic, transverse frequencies. Stability away from Γ wasn't calculated. Intensities are areas, averaged over directions and for a mole of the formula as it's written. A relative one has the largest as 100, and is null where symmetry forbids the line. Brackets give the direction of the field that is absorbed. Only the main shares of the kinetic energy are given.", "The values leave out spin–orbit coupling.", "The remaining notes are on the crystal's structure and ground state.", "Without spin–orbit coupling, the gap in r²SCAN+rVV10 of a compound of Pb, Bi or Po can be far wider than the real one, as it is in PbTe and Bi₂Te₃.", "With spin–orbit coupling a gap in r²SCAN+rVV10 is usually too narrow, so it needn't be nearer the real one than the gap without."], "structure": {"cell": {"a": 6.004, "c": 11.914}, "sites": [["Al", "8d", 0.2852, 0.25, 0.125], ["Bi", "4a", 0, 0, 0], ["As", "4b", 0, 0, 0.5]], "relaxed_in": "r²SCAN+rVV10", "starting_structure": "a calculated one from the Alexandria database"}, "values": {"infrared_active_lines": 9, "strongest_line_cm-1": 336, "its_intensity_km_per_mol": 576, "total_intensity_km_per_mol": 1179, "highest_polar_longitudinal_frequency_cm-1": 360, "lines": [{"frequency_cm-1": 60, "symmetry": "E (⊥ c)", "relative_intensity": 0, "raman_active": true, "kinetic_energy": "Bi 81%"}, {"frequency_cm-1": 80, "symmetry": "B1", "relative_intensity": null, "raman_active": true, "kinetic_energy": "Bi 87%"}, {"frequency_cm-1": 95, "symmetry": "B2 (∥ c)", "relative_intensity": 0, "raman_active": true, "kinetic_energy": "As 52%, Bi 30%, Al 18%"}, {"frequency_cm-1": 100, "symmetry": "E (⊥ c)", "relative_intensity": 0, "raman_active": true, "kinetic_energy": "As 57%, Al 25%, Bi 18%"}, {"frequency_cm-1": 153, "symmetry": "E (⊥ c)", "relative_intensity": 0, "raman_active": true, "kinetic_energy": "As 70%, Bi 22%"}, {"frequency_cm-1": 180, "symmetry": "B1", "relative_intensity": null, "raman_active": true, "kinetic_energy": "As 80%"}, {"frequency_cm-1": 271, "symmetry": "E (⊥ c)", "relative_intensity": 7, "raman_active": true, "kinetic_energy": "Al 87%"}, {"frequency_cm-1": 291, "symmetry": "B2 (∥ c)", "relative_intensity": 18, "raman_active": true, "kinetic_energy": "Al 92%"}, {"frequency_cm-1": 303, "symmetry": "A1", "relative_intensity": null, "raman_active": true, "kinetic_energy": "Al 100%"}, {"frequency_cm-1": 306, "symmetry": "A2", "relative_intensity": null, "raman_active": false, "kinetic_energy": "Al 100%"}, {"frequency_cm-1": 307, "symmetry": "E (⊥ c)", "relative_intensity": 31, "raman_active": true, "kinetic_energy": "Al 78%, As 18%", "motion": "stretches Al–As"}, {"frequency_cm-1": 308, "symmetry": "B1", "relative_intensity": null, "raman_active": true, "kinetic_energy": "Al 82%", "motion": "stretches Al–As"}, {"frequency_cm-1": 336, "symmetry": "E (⊥ c)", "relative_intensity": 100, "raman_active": true, "kinetic_energy": "Al 74%, As 25%", "motion": "stretches Al–As"}, {"frequency_cm-1": 342, "symmetry": "B2 (∥ c)", "relative_intensity": 47, "raman_active": true, "kinetic_energy": "Al 74%, As 26%", "motion": "stretches Al–As"}, {"frequency_cm-1": 360, "symmetry": "A2", "relative_intensity": null, "raman_active": false, "kinetic_energy": "Al 100%", "motion": "stretches Al–As"}]}, "ground_state": {"method": "r²SCAN+rVV10", "program": "dft", "energy_above_hull_meV_per_atom": 44, "magnetic_order": "none"}, "notes_on_the_results": {"notes": ["The Born charges, as means over directions and each element's atoms, are 2.01 for Al, −1.39 for Bi and −2.64 for As."]}, "run_times": {"this_property": ["r²SCAN+rVV10 finite-difference Γ-point phonons with their ground state (8 atoms, 5×5×5 k-mesh): 42 s on 16 vCPUs (AMD EPYC).", "r²SCAN DFPT permittivity and Born charges with their ground state (8 atoms, 5×5×5 k-mesh, 9×9×9 k-mesh for the density and further k-points of its own for the field's response): 74 s on 16 vCPUs (AMD EPYC).", "Together these used 31 vCPU-minutes."]}}